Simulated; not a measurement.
{"formula": "MgCd4Se5", "space_group": "I-4", "property": "point defect", "of": {"defect": "interstitial H"}, "method": {"name": "r²SCAN+rVV10 supercell at one k-point, searched from several starting structures in PBEsol, corrected for its size, and set against HSE06's band edges", "program": "VASP 6.6.1, with our DFT code for the band edges and the permittivity, and pydefect 0.10.1 for the correction", "known_error": "Hydrogen's levels were 0.07 eV from measured ones on average in eight semiconductors; formation energies were 0.5 eV off for Schottky and Frenkel pairs, nearly all in halides, and a like calculation of neutral oxygen vacancies was 0.8 eV off."}, "notes": ["Charges from +1 to −1 were calculated, in a supercell of 50 atoms whose images lie 9.6 Å apart. There, at one mean-value k-point, away from Γ, VASP relaxed eleven defect structures with PBEsol, and then, with r²SCAN+rVV10, the best at each charge that the defect held. A relaxation stops, often at its first step in the second functional, once it is predicted to gain under 4 meV more in the first or 8 meV in the second, and that gain is counted. One that runs out of steps may have up to 50 meV left. The size correction (after Kumagai and Oba) uses a static permittivity of 9.0.", "H₂ is taken as no richer than at 1000 K and 1 bar, and all else is at 0 K.", "Only its likeliest places were calculated, so a lower one may have been missed. Only the nearest neighbours are listed, so longer bonds may be left out.", "The remaining notes are on the crystal's structure and ground state.", "The gap in r²SCAN+rVV10 is typically 20 to 30% too narrow, by our tests."], "structure": {"cell": {"a": 9.589, "c": 6.065}, "sites": [["Mg", "2a", 0, 0, 0], ["Cd", "8g", 0.1003, 0.2984, 0.5008], ["Se", "2c", 0, 0.5, 0.25], ["Se", "8g", 0.0973, 0.8044, 0.757]], "relaxed_in": "r²SCAN+rVV10", "starting_structure": "a calculated one, made by putting other elements into a structure from the Materials Project or the Crystallography Open Database and relaxing it with the learned potential PET-OMat"}, "values": {"host_band_gap_eV": 1.94, "stable_charges": [1, -1], "transition_levels": [{"charges": "+1/-1", "above_valence_band_eV": 1.65, "below_conduction_band_eV": 0.29}], "formation_energy_with_fermi_level_at_valence_band_top_eV": {"+1": 0.52, "-1": 3.83}, "formation_energy_with_fermi_level_in_mid_gap_eV": 1.49, "growth_for_these_energies": {"favours_the_defect": "most", "chemical_potentials_from_elements_at_0_K_eV": {"H": -0.71}, "in_equilibrium_with": ["H₂ gas at 1000 K and 1 bar"]}}, "ground_state": {"method": "r²SCAN+rVV10", "program": "our DFT code", "energy_above_hull_meV_per_atom": 6, "magnetic_order": "none"}, "notes_on_the_results": {"notes": ["Aligned by the mean electrostatic potential, HSE06's valence-band top lies 0.28 eV below r²SCAN+rVV10's, and its conduction-band bottom 0.21 eV above r²SCAN+rVV10's, whose gap is 1.44 eV with the supercell's settings. Unless it is said below, a deep level stays put while those edges move, so its depth changes by that edge's shift.", "The level (+1/−1) takes more than one electron at once (negative U), and there the charge 0 lies 0.26 eV higher by a hydrogen-like estimate.", "At a charge of +1, it has 1 Se at 1.49 Å, and one Cd atom has moved 0.7 Å away from it. At a charge of −1, it has 1 Mg at 2.00 Å and 1 Cd at 2.00 Å."]}, "run_times": {"this_property": ["Our DFT code, r²SCAN single point, 2 runs (10 atoms): 7 s (32 k-points) and 14 s (160 k-points) on 4 vCPUs (AMD EPYC).", "Our DFT code, r²SCAN single point with band energies, 2 runs (10 atoms, 32 k-points): 7 s (bands at 3 k-points) and 23 s (bands at 45 k-points) on 4 vCPUs (AMD EPYC).", "Our DFT code, HSE06 single point (10 atoms, 45 k-points): 44 s on 16 vCPUs (Intel Xeon).", "Our DFT code, r²SCAN single point with band energies (10 atoms, 81 k-points, bands at 4 k-points): 11 s on 4 vCPUs (AMD EPYC).", "Our DFT code, r²SCAN DFPT Γ-point phonons, permittivity and Born charges with their ground state (10 atoms, 48 k-points, 192-point k-mesh for the density and further k-points of its own for the field's response): 6.6 min on 4 vCPUs (Intel Xeon Platinum 8488C).", "pydefect, finite-size charge corrections, 14 runs: 2 to 4 s each on 4 vCPUs (Intel Xeon), summing to 31 s.", "Its runs, timed or not, include those on the perfect crystal, and any on an element, but not those behind its hull of competing phases."]}}